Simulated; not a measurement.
{"formula": "In8Te12S3", "space_group": "C2/c", "property": "orbital make-up of the electronic states", "method": {"name": "r²SCAN+rVV10, with Löwdin's projections of the states", "program": "our DFT code", "known_error": "In our tests on 61 crystals, our DFT code and VASP agreed within 0.05 eV on a centre and 1 point on a share nine times in ten, but another choice of orbitals often changes a share by 10 to 60% of itself, and typically moves a centre by 0.1 eV, or by 0.3 for an early metal's d and 0.7 for a metal's p."}, "notes": ["Our DFT code projects the states on free atoms' orbitals, made orthogonal by Löwdin's method, and our own script averages over energy, so counts and shares are approximate.", "A shell's centre is the mean energy of the middle 80% of its filled states, over all its element's atoms, and its marks are the means around their 10% and 90% points. Its count includes its share of the bonds, so a formally empty shell has one too.", "Energies are from the valence-band top, and states are counted down to −17 eV. A shell may have gaps between its marks, so its centre is a mean and needn't be a level. Weight in a distant band can pull a mark far out, and the centre too.", "The shares of the highest filled and the lowest empty state are means over any states that are degenerate with them. Those within 0.3 eV can differ, since a flatter band nearby can outweigh that state.", "The rest of the states lies in shells that aren't named, such as most elements' outer s, or in no orbital, as between the atoms.", "These states are calculated without spin–orbit coupling, which would split In 5p and Te 5p.", "The remaining notes are on the crystal's structure and ground state.", "The gap in r²SCAN+rVV10 is typically 20 to 30% too narrow, by our tests."], "values": {"filled_shells": {"In 5s": {"electrons_per_atom": 1.1, "centre_eV": -5.9, "lower_mark_eV": -11.5, "upper_mark_eV": -3.2}, "In 5p": {"electrons_per_atom": 1.7, "centre_eV": null, "lower_mark_eV": null, "upper_mark_eV": -1.5}, "Te 5s": {"electrons_per_atom": 1.8, "centre_eV": -10.73, "lower_mark_eV": -12.3, "upper_mark_eV": -6.6}, "Te 5p": {"electrons_per_atom": 4.2, "centre_eV": -2.3, "lower_mark_eV": -4.9, "upper_mark_eV": -0.7}, "S 3p": {"electrons_per_atom": 4.7, "centre_eV": -2.68, "lower_mark_eV": -5.6, "upper_mark_eV": -1.1}}, "shares_within_0.3_eV_of_the_valence_band_top_percent": {"Te 5p": 89, "S 3p": 5, "In 5p": 2, "Te 5s": 2, "In 5s": 1, "the rest": 2}, "shares_within_0.3_eV_of_the_conduction_band_bottom_percent": {"Te 5p": 69, "In 5s": 12, "In 5p": 7, "Te 5s": 5, "S 3p": 2, "the rest": 4}, "shares_of_the_highest_filled_state_percent": {"Te 5p": 92, "S 3p": 3, "In 5p": 1, "Te 5s": 1, "the rest": 2}, "shares_of_the_lowest_empty_state_percent": {"Te 5p": 70, "In 5s": 9, "In 5p": 8, "Te 5s": 7, "S 3p": 1, "the rest": 4}}, "structure": {"cell": {"a": 14.423, "b": 14.45, "c": 14.266, "beta": 91.04}, "sites": [["In", "8f", 0.099, 0.1409, 0.3449], ["In", "8f", 0.1352, 0.4075, 0.4133], ["In", "8f", 0.1405, 0.3799, 0.1063], ["In", "8f", 0.1703, 0.0995, 0.0945], ["Te", "8f", 0.0007, 0.1009, 0.9883], ["Te", "8f", 0.0043, 0.3427, 0.9742], ["Te", "8f", 0.1008, 0.4885, 0.7489], ["Te", "8f", 0.1493, 0.0163, 0.7478], ["Te", "8f", 0.2263, 0.2489, 0.8471], ["Te", "8f", 0.2433, 0.2474, 0.6034], ["S", "4e", 0, 0.2477, 0.25], ["S", "8f", 0.2402, 0.4987, 0.0172]], "relaxed_in": "r²SCAN+rVV10", "starting_structure": "a calculated one from the Open Quantum Materials Database"}, "ground_state": {"method": "r²SCAN+rVV10", "program": "our DFT code", "energy_above_hull_meV_per_atom": 0, "magnetic_order": "none"}, "notes_on_the_results": {"notes": ["Part of In 5p lies far down, among the s bands, which pull its lower mark down to −11.9 eV, and can pull its centre too, which comes out at −4.90 eV, so neither is given as a value."]}, "run_times": {"this_property": ["Our DFT code, r²SCAN+rVV10 single point with density of states (46 atoms, 3×3×3 k-mesh, 144-point k-mesh for the density of states): 9.5 min on 16 vCPUs (AMD EPYC)."]}}